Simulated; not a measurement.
{"material": "amorphous B₁O₀.₉₁N₀.₃₉ on GaN", "family": "amorphous insulators on GaN and silicon carbide", "design": {"channel": "GaN", "host": "B", "guest": null, "share": 0.5, "nitrogen": 0.3}, "what": "one cell of amorphous B₁O₀.₉₁N₀.₃₉", "formula": "B59N23O54", "method": "Quenched from the melt with the learned potential PET-MAD, which also gave the vibrations, and relaxed with its cell in r²SCAN (our DFT code). The gap with vibrations is from one snapshot, so its difference from the gap at rest is noisy. A gap is at Γ. It passes over one filled level for every 20 anions, and up to as many empty ones that are spread over fewer than ten atoms. The optical permittivity is from r²SCAN in VASP.", "check_against_measurements": {"summary": "Barriers for holes were compared with 18 photoemission values from three groups, mostly of simple oxides on GaN. A change of insulator within one group's values was 0.63 eV off, against 1.03 eV for predicting no change, but among the metal oxides alone it was hardly better than predicting no change. Barriers for electrons failed the same check (1.6 eV off, no better than no change), and oxynitrides, the interface's own dipole and the other properties are unchecked.", "properties": {"barrier for holes": {"bar": "missed, with an error in a change of 0.63 eV, where 0.5 was allowed and predicting no change gives 1.03", "least_change_taken_as_resolved": "0.65 eV"}}, "failed": {"barrier for electrons": "an error in a change of 1.63 eV, against a bar of 0.50 and 1.60 for predicting no change"}}, "known_limit": "Against 12 measured cases on GaN and SiC, ten of this method's conduction edges were within about 0.8 eV, as often high as low. MgO's was about 3 eV too low, and that of an oxide of Al and Ti 1.5 eV too high. So a change in the barrier for electrons between insulators was no better than predicting none.", "caveats": ["By our own rule, a cell is partly crystallised if its cations' strongest Bragg peak is over half a perfect crystal's. Glassy ones have 0.15 to 0.4 of it, and some lie between.", "The hybrid's gaps of these glasses can miss those of real films by about 2 eV either way. Silica's is 9.9 eV against a measured 8.9 (Afanas'ev and Stesmans, 2000), and MgO's barriers on GaN are 2.3 eV for holes and 0.1 for electrons, against a measured 1.2 and 2.8 (Supardan and colleagues, 2019)."], "quench_ps": 13.8, "partly_crystallised": false, "density_g_cm3": 1.687, "optical_permittivity_zz": 2.313, "gap_ev": {"r2scan": 3.814, "hse06": 4.684, "dielectric_dependent_pbe0": 7.17, "dielectric_dependent_pbe0_with_vibrations": 6.889}, "cations": {"B": {"anions_around": 2.966, "median_bond_angstrom": 1.385}}, "largest_force_left_ev_angstrom": 0.029, "structure_from_learned_potential": {"lattice_angstrom": [[12.15, 0.0, 0.0], [0.0, 12.15, 0.0], [0.0, 0.0, 12.15]], "sites_fractional": [["B", 0.0851, 0.8423, 0.2782], ["O", 0.3754, 0.5737, 0.2649], ["O", 0.3454, 0.0687, 0.3422], ["B", 0.533, 0.4379, 0.5657], ["N", 0.2432, 0.0365, 0.0156], ["O", 0.9123, 0.6503, 0.6762], ["O", 0.0269, 0.138, 0.2976], ["N", 0.4264, 0.7184, 0.1334], ["B", 0.7932, 0.3203, 0.3354], ["B", 0.5241, 0.7144, 0.7639], ["O", 0.903, 0.9911, 0.0715], ["O", 0.0637, 0.3069, 0.6769], ["O", 0.9818, 0.2118, 0.472], ["N", 0.0805, 0.9134, 0.0098], ["B", 0.7866, 0.1984, 0.6881], ["O", 0.3242, 0.8593, 0.6481], ["N", 0.769, 0.1159, 0.6237], ["B", 0.7005, 0.4693, 0.4281], ["B", 0.3562, 0.9772, 0.2792], ["O", 0.0928, 0.7918, 0.1781], ["N", 0.2745, 0.5199, 0.9072], ["O", 0.0068, 0.4809, 0.0053], ["B", 0.6457, 0.617, 0.2801], ["B", 0.2087, 0.0675, 0.7765], ["B", 0.9823, 0.3848, 0.0622], ["B", 0.292, 0.4539, 0.8148], ["B", 0.1201, 0.4015, 0.6966], ["B", 0.2563, 0.4071, 0.2936], ["O", 0.5691, 0.849, 0.1967], ["B", 0.3204, 0.459, 0.5323], ["B", 0.9648, 0.5254, 0.6632], ["O", 0.267, 0.5512, 0.5735], ["B", 0.5961, 0.3191, 0.26], ["O", 0.1532, 0.166, 0.7865], ["B", 0.0518, 0.0395, 0.3457], ["O", 0.8093, 0.6632, 0.5045], ["B", 0.965, 0.2104, 0.36], ["O", 0.877, 0.3452, 0.0615], ["O", 0.2204, 0.3931, 0.1898], ["B", 0.1372, 0.846, 0.0874], ["B", 0.0922, 0.2002, 0.6977], ["O", 0.3682, 0.9942, 0.1693], ["B", 0.4165, 0.6018, 0.1665], ["B", 0.3425, 0.7901, 0.3943], ["B", 0.1668, 0.9719, 0.9458], ["B", 0.5364, 0.774, 0.4633], ["B", 0.2635, 0.5827, 0.9881], ["N", 0.3987, 0.4371, 0.7611], ["O", 0.2034, 0.4023, 0.7674], ["N", 0.6106, 0.6509, 0.1817], ["O", 0.0485, 0.0275, 0.4575], ["B", 0.7134, 0.676, 0.4461], ["B", 0.6684, 0.9022, 0.2178], ["N", 0.3268, 0.3297, 0.3515], ["O", 0.7268, 0.7189, 0.667], ["O", 0.6398, 0.4328, 0.5085], ["N", 0.2643, 0.6997, 0.3844], ["B", 0.7178, 0.7315, 0.7785], ["O", 0.0805, 0.9552, 0.2761], ["N", 0.6795, 0.5836, 0.3785], ["O", 0.4618, 0.1314, 0.6093], ["B", 0.2865, 0.5956, 0.3335], ["B", 0.2982, 0.961, 0.0879], ["O", 0.2594, 0.3622, 0.5373], ["O", 0.2991, 0.9885, 0.5108], ["O", 0.5938, 0.3111, 0.1463], ["N", 0.7302, 0.9314, 0.5348], ["B", 0.5834, 0.5473, 0.1161], ["N", 0.4308, 0.4548, 0.4826], ["B", 0.0108, 0.0058, 0.0483], ["B", 0.5231, 0.2216, 0.5722], ["B", 0.1498, 0.7127, 0.4257], ["O", 0.2658, 0.1797, 0.4816], ["B", 0.1734, 0.1249, 0.0578], ["B", 0.7599, 0.0398, 0.3273], ["N", 0.8059, 0.2837, 0.752], ["O", 0.3459, 0.8713, 0.32], ["O", 0.0808, 0.7851, 0.3757], ["B", 0.8161, 0.6829, 0.6137], ["O", 0.5189, 0.3802, 0.3136], ["O", 0.6178, 0.7436, 0.8238], ["N", 0.2603, 0.8457, 0.08], ["N", 0.643, 0.7713, 0.4402], ["O", 0.8842, 0.4577, 0.6861], ["N", 0.0782, 0.5075, 0.6437], ["N", 0.7016, 0.9344, 0.3259], ["N", 0.687, 0.2667, 0.3165], ["B", 0.6703, 0.1937, 0.4111], ["N", 0.5084, 0.3265, 0.6238], ["B", 0.4304, 0.3895, 0.384], ["B", 0.3056, 0.0807, 0.4464], ["B", 0.0283, 0.1212, 0.5202], ["B", 0.1666, 0.3116, 0.1341], ["O", 0.3737, 0.2392, 0.7461], ["B", 0.7501, 0.0468, 0.5346], ["O", 0.1108, 0.656, 0.5144], ["O", 0.0598, 0.1086, 0.0525], ["O", 0.9688, 0.5982, 0.8554], ["O", 0.1694, 0.978, 0.8356], ["B", 0.1547, 0.572, 0.577], ["B", 0.4683, 0.5294, 0.7339], ["N", 0.301, 0.056, 0.7022], ["B", 0.8981, 0.6591, 0.7969], ["O", 0.8132, 0.7169, 0.8392], ["O", 0.0618, 0.1182, 0.6263], ["O", 0.82, 0.0668, 0.2345], ["B", 0.3801, 0.1447, 0.6867], ["O", 0.536, 0.5277, 0.6453], ["N", 0.4286, 0.7852, 0.4854], ["O", 0.6652, 0.4816, 0.0854], ["B", 0.3058, 0.969, 0.6211], ["B", 0.8112, 0.3637, 0.9718], ["O", 0.8934, 0.2782, 0.3098], ["O", 0.7289, 0.932, 0.1278], ["B", 0.5337, 0.7503, 0.1667], ["O", 0.4662, 0.6254, 0.7965], ["O", 0.7918, 0.4236, 0.3818], ["B", 0.9418, 0.5041, 0.9166], ["O", 0.5801, 0.2068, 0.4767], ["O", 0.2206, 0.5058, 0.3466], ["O", 0.2181, 0.2174, 0.1021], ["B", 0.3181, 0.7475, 0.0962], ["B", 0.819, 0.0, 0.1438], ["B", 0.6513, 0.3665, 0.0695], ["B", 0.4113, 0.8032, 0.6071], ["N", 0.7495, 0.1072, 0.4243], ["B", 0.2827, 0.2878, 0.455], ["O", 0.705, 0.324, 0.9821], ["B", 0.4291, 0.3326, 0.7111], ["O", 0.4964, 0.7738, 0.6725], ["N", 0.8541, 0.4321, 0.8836], ["O", 0.2573, 0.6478, 0.0742], ["O", 0.4752, 0.5244, 0.1069], ["B", 0.8439, 0.3859, 0.7715], ["O", 0.0581, 0.3258, 0.1148], ["B", 0.6946, 0.8894, 0.4384]]}, "structure_after_r2scan": {"lattice_angstrom": [[11.662, 0.075, 0.331], [0.075, 12.406, -0.11], [0.331, -0.11, 12.423]], "sites_fractional": [["B", 0.0868, 0.841, 0.2895], ["O", 0.369, 0.5632, 0.2478], ["O", 0.366, 0.0665, 0.3561], ["B", 0.549, 0.4356, 0.5511], ["N", 0.257, 0.0389, 0.0452], ["O", 0.9076, 0.6352, 0.6719], ["O", 0.0091, 0.1257, 0.3208], ["N", 0.4385, 0.7122, 0.1374], ["B", 0.7894, 0.3214, 0.3142], ["B", 0.522, 0.7227, 0.7561], ["O", 0.8997, 0.9813, 0.0741], ["O", 0.0661, 0.307, 0.6793], ["O", 0.9651, 0.2027, 0.4941], ["N", 0.0952, 0.9157, 0.0235], ["B", 0.7191, 0.2253, 0.6666], ["O", 0.3057, 0.875, 0.6536], ["N", 0.6591, 0.1627, 0.6009], ["B", 0.706, 0.4773, 0.3969], ["B", 0.3676, 0.9754, 0.2948], ["O", 0.0972, 0.7975, 0.1876], ["N", 0.2789, 0.5413, 0.8874], ["O", 0.0233, 0.4702, 0.9766], ["B", 0.6643, 0.6167, 0.2721], ["B", 0.2127, 0.0826, 0.791], ["B", 0.0165, 0.3756, 0.0329], ["B", 0.2957, 0.4682, 0.8004], ["B", 0.1231, 0.402, 0.6909], ["B", 0.2318, 0.4003, 0.3187], ["O", 0.5786, 0.8186, 0.2377], ["B", 0.3294, 0.4587, 0.5326], ["B", 0.9571, 0.5144, 0.6528], ["O", 0.2705, 0.5518, 0.5673], ["B", 0.5954, 0.3223, 0.2425], ["O", 0.1426, 0.1732, 0.7966], ["B", 0.0457, 0.0332, 0.3666], ["O", 0.8131, 0.6568, 0.5063], ["B", 0.9515, 0.2027, 0.3847], ["O", 0.9157, 0.3198, 0.0348], ["O", 0.1456, 0.3568, 0.2636], ["B", 0.1482, 0.8495, 0.0989], ["B", 0.0882, 0.2031, 0.7065], ["O", 0.3888, 0.9883, 0.1864], ["B", 0.4235, 0.5957, 0.1571], ["B", 0.3404, 0.7889, 0.3976], ["B", 0.185, 0.9821, 0.9683], ["B", 0.5325, 0.7758, 0.4777], ["B", 0.2728, 0.5996, 0.9713], ["N", 0.4055, 0.4464, 0.7426], ["O", 0.2012, 0.415, 0.7639], ["N", 0.6282, 0.6363, 0.1736], ["O", 0.0472, 0.0256, 0.4761], ["B", 0.716, 0.6785, 0.4517], ["B", 0.6756, 0.8812, 0.2441], ["N", 0.3267, 0.3375, 0.3555], ["O", 0.7398, 0.7444, 0.6643], ["O", 0.6584, 0.4307, 0.4817], ["N", 0.2677, 0.6952, 0.3807], ["B", 0.7182, 0.7446, 0.7742], ["O", 0.0807, 0.9515, 0.2961], ["N", 0.6858, 0.5973, 0.3739], ["O", 0.4496, 0.1453, 0.5867], ["B", 0.2863, 0.5917, 0.3282], ["B", 0.3154, 0.9613, 0.1085], ["O", 0.268, 0.3622, 0.5426], ["O", 0.2946, 0.0004, 0.5197], ["O", 0.5937, 0.3116, 0.1318], ["N", 0.6863, 0.9604, 0.5473], ["B", 0.6014, 0.5381, 0.1056], ["N", 0.4419, 0.4557, 0.4761], ["B", 0.0129, 0.0011, 0.0602], ["B", 0.5458, 0.2199, 0.5618], ["B", 0.1475, 0.7073, 0.4268], ["O", 0.2563, 0.1847, 0.4766], ["B", 0.1757, 0.1168, 0.0947], ["B", 0.7505, 0.0351, 0.3309], ["N", 0.7753, 0.2831, 0.7338], ["O", 0.3395, 0.8733, 0.3318], ["O", 0.0764, 0.7794, 0.3807], ["B", 0.8194, 0.6825, 0.6115], ["O", 0.5205, 0.3914, 0.2957], ["O", 0.6113, 0.7649, 0.8143], ["N", 0.2766, 0.8496, 0.0937], ["N", 0.646, 0.7743, 0.4634], ["O", 0.8722, 0.4494, 0.6762], ["N", 0.0762, 0.4989, 0.6329], ["N", 0.7102, 0.9249, 0.344], ["N", 0.6871, 0.2645, 0.2931], ["B", 0.6542, 0.2014, 0.3872], ["N", 0.5251, 0.3314, 0.6122], ["B", 0.4356, 0.3946, 0.3786], ["B", 0.3123, 0.0878, 0.4556], ["B", 0.0217, 0.1183, 0.5381], ["B", 0.1502, 0.2954, 0.1713], ["O", 0.3818, 0.2506, 0.7392], ["B", 0.6936, 0.0715, 0.5269], ["O", 0.1059, 0.6516, 0.5143], ["O", 0.0594, 0.1023, 0.0743], ["O", 0.9612, 0.5823, 0.8429], ["O", 0.1889, 0.0013, 0.8628], ["B", 0.1535, 0.5681, 0.5713], ["B", 0.4835, 0.5323, 0.7161], ["N", 0.3005, 0.0711, 0.7051], ["B", 0.8913, 0.6449, 0.7903], ["O", 0.8072, 0.7092, 0.835], ["O", 0.0543, 0.1196, 0.6412], ["O", 0.8064, 0.0601, 0.2336], ["B", 0.3797, 0.1589, 0.6764], ["O", 0.5558, 0.5281, 0.6269], ["N", 0.4181, 0.7892, 0.4928], ["O", 0.6849, 0.4694, 0.0699], ["B", 0.2986, 0.984, 0.6271], ["B", 0.8388, 0.3375, 0.9567], ["O", 0.8924, 0.2818, 0.3392], ["O", 0.7309, 0.9071, 0.1484], ["B", 0.5467, 0.7341, 0.1777], ["O", 0.4855, 0.6239, 0.782], ["O", 0.7791, 0.4343, 0.3174], ["B", 0.9529, 0.4839, 0.8943], ["O", 0.5553, 0.2268, 0.4436], ["O", 0.2129, 0.5089, 0.3499], ["O", 0.204, 0.1974, 0.1627], ["B", 0.3321, 0.7493, 0.0985], ["B", 0.8135, 0.986, 0.1513], ["B", 0.6667, 0.3572, 0.0588], ["B", 0.394, 0.8132, 0.6122], ["N", 0.7252, 0.1109, 0.4165], ["B", 0.285, 0.2893, 0.4573], ["O", 0.7287, 0.3035, 0.9798], ["B", 0.4404, 0.3399, 0.6971], ["O", 0.4772, 0.7797, 0.6758], ["N", 0.8739, 0.4017, 0.8644], ["O", 0.2676, 0.6598, 0.06], ["O", 0.4883, 0.5238, 0.0924], ["B", 0.836, 0.3732, 0.756], ["O", 0.1082, 0.3407, 0.0827], ["B", 0.6851, 0.8972, 0.4575]]}, "run_times": ["r²SCAN and HSE06 on the channel's crystal in our DFT code (4 atoms): 11 s on 16 vCPUs (Intel Xeon).", "melt, quench and vibrations of the glass with PET-MAD, 6 runs (136 atoms): 3,403 to 3,578 s each on 4 vCPUs (AMD EPYC).", "r²SCAN relaxation of the glass in our DFT code, 6 runs (136 atoms): 225 to 454 s each on 16 vCPUs (AMD EPYC).", "levels of the glass in our DFT code, once with HSE06 and twice with dielectric-dependent PBE0, 6 runs (136 atoms): 219 to 426 s each on 16 vCPUs (AMD EPYC, Intel Xeon).", "melt and quench of the insulator on the channel with PET-MAD, 10 runs (321 atoms): 818 to 4,338 s each on 16 vCPUs (AMD EPYC, Intel Xeon).", "r²SCAN relaxation of the stack in our DFT code, 10 runs (411 atoms): 404 to 1,639 s each on 16 vCPUs (AMD EPYC, Intel Xeon)."]}